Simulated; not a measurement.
{"formula": "CuSiO3·H2O", "space_group": "R-3", "property": "the elastic constants, and the bulk, shear and Young's moduli", "method": {"name": "small strains, starting from the crystal as relaxed in vdW-DF2", "program": "VASP 6.6.1", "run_in": "vdW-DF2", "as_run": ["VASP strained the relaxed crystal, in vdW-DF2."], "in_general": "The cell is strained slightly along each independent direction, its atoms are relaxed, and the elastic constants are read from the stresses, in the ground state's own method and magnetic order. The moduli are Hill's means for a dense polycrystal at 0 K. They say how a perfect crystal gives at first, and nothing of when it yields or breaks. Our DFT code, VASP or ABINIT gives the forces and stresses, and our own scripts fit the constants to them. Outside our DFT code they also relax the atoms, and they correct VASP's stress for its cutoff."}, "notes": ["VASP strained the relaxed crystal, in vdW-DF2."], "structure": {"cell": {"a": 14.933, "c": 7.968}, "sites": [["Cu", "18f", 0.0052, 0.4059, 0.4358], ["H", "18f", 0.024, 0.1475, 0.9488], ["H", "18f", 0.0632, 0.8932, 0.1944], ["Si", "18f", 0.0432, 0.8258, 0.5416], ["O", "18f", 0.0215, 0.7218, 0.4366], ["O", "18f", 0.0465, 0.8671, 0.079], ["O", "18f", 0.0663, 0.5592, 0.3822], ["O", "18f", 0.07, 0.1804, 0.4206]], "relaxed_in": "vdW-DF2", "starting_structure": "a measured one from the Crystallography Open Database"}, "values": {"bulk_modulus_in_GPa": 85, "shear_modulus_in_GPa": 36, "Young's_modulus_in_GPa": 95}, "notes_on_the_results": {"notes": ["Elastic constants in GPa (atoms relaxed under strains of about 1%, x along a and y in the plane of a and b, averaged over magnetic domains): C₁₁ = 133, C₁₂ = 63.2, C₁₃ = 56.1, C₃₃ = 145, C₄₄ = 37.4, C₁₄ = 9.8, C₁₅ = 5.5.", "A polycrystal, by Hill's mean: bulk modulus 84.7 GPa, shear modulus 36.0 GPa, Young's modulus 94.7 GPa, Poisson's ratio 0.31."]}, "run_times": {"this_calculation": ["The learned potential PET-OMat, finite-difference Hessian to precondition DFT's relaxation, 13 runs (48 atoms): 31 to 38 s each on 4 vCPUs (AMD EPYC), summing to 7.7 min.", "VASP, vdW-DF2 relaxation in a fixed cell for the elastic constants, 13 runs (48 atoms, 120 k-points, spin-polarised): from 66 min (2 steps) to 3.8 h (8 steps) on 32 vCPUs, summing to 35 h.", "VASP, vdW-DF2 single point for the elastic constants (48 atoms, 120 k-points, spin-polarised): 44 min on 32 vCPUs (AMD EPYC).", "Together these used 1146 vCPU-hours."]}}